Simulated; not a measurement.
{"title": "Hydrogen abstraction by a radical, on α-cristobalite SiO₂(101) with 4.9 single silanols per nm²: first InMe₃ binds at O–H and loses Me as CH₄; and in this step the radical OH takes a hydrogen from the grafted group's Me", "sort": "hydrogen abstraction by a radical", "process": "Steps of this sort occur in a plasma's half-cycle of atomic layer deposition. These molecules and this surface are one of many combinations that were calculated for comparison, and need not be a working process.", "equation": "O–InMe₂* + OH → O–InMe(CH₂)* + H₂O", "notation": "A star marks what is bound to the surface. The atoms before a grafted atom count the surface's hydrogens that its ligands have taken, and it may be bonded to more. Me is methyl.", "surface": "α-cristobalite SiO₂(101) with 4.9 single silanols per nm², carrying the product of O–H* + InMe₃ → O–InMe₂* + CH₄. Its In atom is bonded to one O and one OH of the face's own", "molecules": ["InMe₃, trimethylindium (TMIn)", "OH, hydroxyl radical"], "series": [{"series": "on α-cristobalite SiO₂(101) with 4.9 single silanols per nm²: first MMe₃ binds at O–H and loses Me as CH₄; and in this step the radical OH takes a hydrogen from the grafted group's Me", "what_changes": "the central atom M", "here": "In"}, {"series": "on α-cristobalite SiO₂(101) with 4.9 single silanols per nm²: first InMe₃ binds at O–H and loses Me as CH₄; and in this step the radical R takes a hydrogen from the grafted group's Me", "what_changes": "the radical R", "here": "OH"}], "method": {"slab": "The slab was cut from the bulk crystal, with two sheets of tetrahedra. Its lowest layers are held at the bulk's places, and their cut bonds are capped with H. Its top was annealed with the learned potential PET-MAD-S 1.6, and r²SCAN+rVV10 then chose among several forms. The cell has r²SCAN+rVV10's own lattice constants. For this record DFT relaxed all but the 40 held atoms of the slab's 120 (InSi₃₂C₂H₂₁O₆₄), in a periodic cell of 12.86 by 12.86 Å at 99° (1.63 nm²) that is 25 Å high. Any DFT that went into making the slab beforehand, as for its lattice constants, was done in our DFT code, another plane-wave PAW code.", "dft": "Plane-wave PAW DFT in VASP 6.6.1, with a cutoff of 500 eV, the Γ point alone, Gaussian smearing of 0.01 eV and a dipole correction. Each gas is one molecule in a box, at the same cutoff. The PAW datasets are VASP's C_GW_new, H_GW, In_d, O_GW_new and Si, whose projectors are applied in real space on slabs. Structures were converged on r²SCAN+rVV10's own forces, to 0.03 eV/Å unless a doubt says otherwise, by our optimiser, in which a learned potential only chooses the next point. Each energy is then a single point from a fresh start, with its total moment held at a whole number. Where a closed shell on a slab had orbitals that polarise easily, or a narrow gap, a start with opposed moments was tried too, and a triplet if that won, if the gap was narrow or, in r²SCAN+rVV10, if one atom had filled and empty levels close together. A molecule with a small gap was tried at other total moments. Other methods began from r²SCAN+rVV10's moments, and on a slab kept an open shell's total. The lowest state is given, and that search can miss a lower one. The values in HSE06-D3(BJ), rev-vdW-DF2 and RPBE are such single points on r²SCAN+rVV10's structures, and not those methods' own minima or saddles. RPBE has no dispersion term, so can put a state that dispersion binds, as it does a large adsorbed molecule, far too high. Short launches in RPBE start each run, seed its spins, and print the charges of r²SCAN+rVV10's orbitals, which they then hold still. Their energies and forces, of which VASP can warn, aren't used.", "search": "Paths were searched with the potential PET-MAD (PET-MAD-S 1.6, learned from r²SCAN without spin), with D3(BJ) added. From 6 choices of reacting atoms it relaxed 224 poses with the bonds half made, tried to climb from 35 of them to saddles, and drove the bonds from 20 other starts, and found 30 paths, repeats included. 4 of the lowest paths were then tried in DFT. The record gives one that runs downhill from the gas if there is one, and otherwise the lowest, preferring those without side reactions. Each saddle has a negative curvature in DFT, and was followed down on both sides. A lower path, or another reaction altogether, may exist. Any barrier between the gas and the path's start wasn't searched for in DFT.", "clusters": "A value “on a cluster” is the slab's in HSE06-D3(BJ), plus the named method's less HSE06-D3(BJ)'s on C2H16InO7Si2, which is cut from each structure around the reacting atoms, with H on its 7 cut bonds. A gas is its own cluster. Those runs are PySCF's, all-electron and scalar-relativistic (X2C), with density fitting and no counterpoise correction. The functionals are in x2c-TZVPPall with added diffuse functions, and the VV10 and rVV10 terms are evaluated on densities that were converged without them. Whatever the cluster leaves out, such as most of a molecule's binding by dispersion, stays the hybrid's. As a test of the cut, the change from r²SCAN+rVV10 to HSE06-D3(BJ) in the barrier differs by 0.03 eV between cluster and slab, or 2% of that value. In six other cases, ωB97M-V's values on a cluster lay a mean 0.07 eV (6%) from its values on the whole slab in our DFT code, mostly binding more, and 0.19 eV (25%) for one adsorption.", "zero_point_terms": "They are harmonic, from the vibrations of 7 atoms at and around the reacting bonds, with all the others held. Each is for r²SCAN+rVV10's own states, and needn't suit a method whose value is between others. DFT's are from central differences of 0.03 Å, which soften the turning of an X–H, so that a free H₂'s or HF's reads up to about 200i cm⁻¹. "}, "known_errors": ["This sort of step hasn't been checked against measurements. Where 17 of our saddles' energies from the gas were set against experiments, mostly for small molecules on silicon and metals, r²SCAN+rVV10 was off by 0.38 eV on average (70% of their mean size), and too low in 16. On the same structures the error was 0.30 eV (55%) in rev-vdW-DF2, 0.28 eV (51%) in RPBE. These checks, and any counts of repeated searches, are from calculations in our DFT code, another code. On our DFT code's structures for 81 cases, VASP's barriers and energies differed from that code's by a mean 0.016 eV in r²SCAN+rVV10 (1.4% of their mean size), by 0.009 eV or less in HSE06-D3(BJ) and RPBE (under 1%), and by 0.031 eV in rev-vdW-DF2 (3%). In the 38 quickest of 64 cases that were repeated whole, r²SCAN+rVV10's values differed by a median 0.013 eV (1%). But three of those searches ended with another path or site, and had values up to fourfold, or 1.5 eV, apart.", "In 97 random steps of this kind, searched with one potential, a second search with twice the tries found a path more than 0.1 eV lower, or one with no barrier, in 16, where barriers averaged 0.9 eV. Three slower ones hadn't ended, and neither search can find a mechanism that wasn't among its routes.", "In our DFT code, a finer k-mesh moved barriers and reaction energies by under 0.01 eV on average (under 1%), and by 0.17 eV at most.", "Energies are electronic ones, extrapolated to no smearing, with no zero-point, thermal or entropy terms and no spin–orbit coupling. They hold for this slab and coverage, and the slab's size wasn't varied for this case."], "doubts": ["Some of these results are doubtful; see the notes after them."], "reacting_bonds": {"site_and_mechanism": "from a CH₃ bonded to one In", "bonds_to_form": ["O121–H114"], "bonds_to_break": ["C113–H114"]}, "outcome": "One saddle was found on the path.", "values": [{"quantity": "barrier", "definition": "The energy of the saddle less that of the adsorbed complex. The path itself starts 1.03 eV above the latter, and no barrier between those two was calculated.", "eV": {"r²SCAN+rVV10": 1.21, "HSE06-D3(BJ)": 1.28, "rev-vdW-DF2": 1.02, "RPBE": 1.42, "ωB97M-V on a cluster": 1.45}, "agreement": "The slab's 3 methods with dispersion span 0.26 eV, or 21% of r²SCAN+rVV10's value.", "zero_point_term_to_add_eV": {"r²SCAN+rVV10": -0.09}}, {"quantity": "saddle's energy from the gas", "definition": "The energy of the saddle less that of the reactants apart. It's negative where the saddle lies below the gas's level.", "eV": {"r²SCAN+rVV10": -0.52, "HSE06-D3(BJ)": -0.23, "rev-vdW-DF2": -0.63, "RPBE": -0.01, "ωB97M-V on a cluster": -0.09}, "agreement": "The slab's 3 methods with dispersion agree on the sign, and span 0.40 eV, or 77% of r²SCAN+rVV10's value.", "zero_point_term_to_add_eV": {"r²SCAN+rVV10": 0.04}}, {"quantity": "reverse barrier", "definition": "The energy of the saddle less that of the path's end.", "eV": {"r²SCAN+rVV10": 0.52, "HSE06-D3(BJ)": 0.69, "rev-vdW-DF2": 0.39, "RPBE": 0.65, "ωB97M-V on a cluster": 0.83}, "agreement": "The slab's 3 methods with dispersion span 0.30 eV, or 58% of r²SCAN+rVV10's value.", "zero_point_term_to_add_eV": {"r²SCAN+rVV10": 0.0}}, {"quantity": "adsorption energy, with the surface already a radical", "definition": "The energy of the adsorbed complex less that of the reactants apart. In that state the surface already has unpaired spins, so the gas isn't merely adsorbed. Only places near the reacting sites were searched.", "eV": {"r²SCAN+rVV10": -1.73, "HSE06-D3(BJ)": -1.51, "rev-vdW-DF2": -1.65, "RPBE": -1.43, "ωB97M-V on a cluster": -1.54}, "agreement": "The slab's 3 methods with dispersion agree on the sign, and span 0.22 eV, or 13% of r²SCAN+rVV10's value. RPBE, without dispersion, has the same sign as r²SCAN+rVV10.", "zero_point_term_to_add_eV": {"r²SCAN+rVV10": 0.13}}, {"quantity": "reaction energy", "definition": "The energy of the products apart less that of the reactants apart. It's negative where the step releases energy. The surface after was relaxed from this path's end, and may not be in its lowest form.", "eV": {"r²SCAN+rVV10": -0.69, "HSE06-D3(BJ)": -0.65, "rev-vdW-DF2": -0.74, "RPBE": -0.72, "ωB97M-V on a cluster": -0.63}, "agreement": "The slab's 3 methods with dispersion agree on the sign, and span 0.09 eV, or 13% of r²SCAN+rVV10's value. RPBE, without dispersion, has the same sign as r²SCAN+rVV10.", "zero_point_term_to_add_eV": {"r²SCAN+rVV10": -0.03}}, {"quantity": "reaction energy before anything leaves", "definition": "The energy of the path's end less that of the reactants apart.", "eV": {"r²SCAN+rVV10": -1.04, "HSE06-D3(BJ)": -0.91, "rev-vdW-DF2": -1.02, "RPBE": -0.65, "ωB97M-V on a cluster": -0.93}, "agreement": "The slab's 3 methods with dispersion agree on the sign, and span 0.13 eV, or 12% of r²SCAN+rVV10's value. RPBE, without dispersion, has the same sign as r²SCAN+rVV10.", "zero_point_term_to_add_eV": {"r²SCAN+rVV10": 0.04}}, {"quantity": "desorption energy of what leaves", "definition": "The energy of the products apart less that of the path's end. It includes the surface's relaxation afterwards, and no barrier to it was searched for.", "eV": {"r²SCAN+rVV10": 0.35, "HSE06-D3(BJ)": 0.26, "rev-vdW-DF2": 0.28, "RPBE": -0.06, "ωB97M-V on a cluster": 0.29}, "agreement": "The slab's 3 methods with dispersion agree on the sign, and span 0.09 eV, or 26% of r²SCAN+rVV10's value. RPBE, without dispersion, has the opposite sign to r²SCAN+rVV10.", "zero_point_term_to_add_eV": {"r²SCAN+rVV10": -0.07}}], "rate_constants": {"about": "log₁₀ of rates in s⁻¹ over one saddle at one site, by harmonic transition-state theory. Each takes its method's energies, and r²SCAN+rVV10's quantum vibrations of the atoms that the zero-point terms cover, with those under 50 cm⁻¹ raised to that. The spread is that of the methods with dispersion. It isn't the whole error, since tunnelling, other paths, anharmonic motion and the other atoms' entropy are left out. None is given where a barrier is too low for the theory, or from a molecule that the method binds by under 3kT. They haven't been checked against measurements, and aren't rates of growth or etching.", "tables": [{"of": "From the adsorbed complex over the saddle. The molecule can desorb instead, so this doesn't rank gases by how readily they react. ", "rates": [{"celsius": 100, "log10_per_second": {"r²SCAN+rVV10": -3.9, "HSE06-D3(BJ)": -4.9, "rev-vdW-DF2": -1.3, "RPBE": -6.8, "ωB97M-V on a cluster": -7.1}, "spread_in_decades": 5.8}, {"celsius": 200, "log10_per_second": {"r²SCAN+rVV10": -0.7, "HSE06-D3(BJ)": -1.5, "rev-vdW-DF2": 1.3, "RPBE": -3.0, "ωB97M-V on a cluster": -3.3}, "spread_in_decades": 4.6}, {"celsius": 300, "log10_per_second": {"r²SCAN+rVV10": 1.3, "HSE06-D3(BJ)": 0.7, "rev-vdW-DF2": 3.0, "RPBE": -0.6, "ωB97M-V on a cluster": -0.8}, "spread_in_decades": 3.8}, {"celsius": 400, "log10_per_second": {"r²SCAN+rVV10": 2.8, "HSE06-D3(BJ)": 2.2, "rev-vdW-DF2": 4.2, "RPBE": 1.2, "ωB97M-V on a cluster": 0.9}, "spread_in_decades": 3.3}]}, {"of": "Backwards from the path's end over the saddle. The molecule can desorb instead, so this doesn't rank gases by how readily they react. ", "rates": [{"celsius": 100, "log10_per_second": {"r²SCAN+rVV10": 3.5, "HSE06-D3(BJ)": 1.3, "rev-vdW-DF2": 5.4, "RPBE": null, "ωB97M-V on a cluster": -0.7}, "spread_in_decades": 6.1}, {"celsius": 200, "log10_per_second": {"r²SCAN+rVV10": 4.8, "HSE06-D3(BJ)": 3.1, "rev-vdW-DF2": 6.3, "RPBE": null, "ωB97M-V on a cluster": 1.5}, "spread_in_decades": 4.8}, {"celsius": 300, "log10_per_second": {"r²SCAN+rVV10": 5.6, "HSE06-D3(BJ)": 4.2, "rev-vdW-DF2": 6.9, "RPBE": null, "ωB97M-V on a cluster": 2.9}, "spread_in_decades": 4.0}, {"celsius": 400, "log10_per_second": {"r²SCAN+rVV10": 6.2, "HSE06-D3(BJ)": 5.0, "rev-vdW-DF2": 7.2, "RPBE": null, "ωB97M-V on a cluster": 3.9}, "spread_in_decades": 3.3}]}]}, "notes": ["A separate search over sites and conformers found no product of this equation alone that lies more than 0.05 eV below this path's.", "HSE06-D3(BJ)'s exact exchange is on VASP's coarser grid (PRECFOCK = Fast). "], "states": {"about": "All of these are r²SCAN+rVV10's, unless a key names another method. An atom's number is its place in the cell, and a bonded neighbour is any atom within about 1.3 times the sum of the covalent radii, which at a saddle can be a mere contact. Energies count from the surface before the step, with any arriving gas far away. An imaginary wavenumber is from DFT's curvature along a direction that the optimiser's model gave, so its size is roughly a lower limit. Stiff vibrations are the harmonic ones above 1300 cm⁻¹, of the atoms around the reacting bonds alone. An atom's moment is that within its Voronoi cell. A slab's gap and edges are those of the whole thin slab at its k-points, surface states and underside included, so they aren't the material's own. Where a molecule has no bound empty level, its LUMO is a state of its box. The dipole is the whole cell's, and is positive where its positive end is on top. Bader's charges are from VASP's smooth valence density, in basins that critic2 found, and in tests lay up to 0.23 e from those of our DFT code (about 6% of Si's, and 10% of H's). ", "in_order": [{"state": "the surface before the step", "is": "a minimum", "lengths_Å": {"C113–H114": 1.09}, "stiff_vibrations_per_cm": [1440, 1442, 3035, 3128, 3137], "bonded_neighbours_Å": {"C113": "H116 1.09, H115 1.09, H114 1.09, In112 2.14", "H114": "C113 1.09"}, "bader_charges_e": {"C113": -0.23, "H114": 0.0}, "gap_eV": {"r²SCAN+rVV10": 5.19, "HSE06-D3(BJ)": 5.89}, "band_edges_from_the_vacuum_eV": {"r²SCAN+rVV10": {"highest_filled": -6.59, "lowest_empty": -1.4}, "HSE06-D3(BJ)": {"highest_filled": -7.14, "lowest_empty": -1.25}}, "dipole_e_Å": 0.17}, {"state": "the arriving gas", "is": "a molecule of HO", "stiff_vibrations_per_cm": [3693], "bonded_neighbours_Å": {"O121": "H122 0.97"}, "bader_charges_e": {"O121": -0.61}, "moments_muB": {"molecule": 1.0, "O121": 0.95}, "homo_lumo_gap_eV": {"r²SCAN+rVV10": 2.33, "HSE06-D3(BJ)": 4.09}}, {"state": "the adsorbed complex", "is": "a minimum off the path, the lowest that was found with the gas whole, which may lie at another site", "energy_eV": -1.73, "lengths_Å": {"O121–In112": 2.08, "O121–H103": 1.59}, "stiff_vibrations_per_cm": [1439, 1443, 3046, 3148, 3164, 3794], "bonded_neighbours_Å": {"H103": "O100 1.01", "In112": "O98 2.02, O121 2.08, O105 2.39, C113 2.13, C117 2.69", "O121": "H122 0.96, In112 2.08"}, "bader_charges_e": {"H103": 0.69, "In112": 1.64, "O121": -1.29, "sum over the atoms from the gas": -0.66}, "moments_muB": {"cell": 1.0, "C117": 0.66}, "gap_eV": {"r²SCAN+rVV10": 2.76, "HSE06-D3(BJ)": 3.48}, "dipole_e_Å": 0.39, "other_bonds_since_the_reactants": "O105–In112 and In112–O121 formed, and O104–In112 and In112–C117 parted"}, {"state": "the path's start", "is": "a minimum", "energy_eV": -0.7, "lengths_Å": {"O121–H114": 2.06, "C113–H114": 1.1}, "other_bonds_since_the_reactants": "Si81–O121 formed"}, {"state": "the saddle", "is": "a saddle", "energy_eV": -0.52, "lengths_Å": {"O121–H114": 1.41, "C113–H114": 1.22}, "angles_deg": {"C113–H114–O121": 169}, "imaginary_wavenumber_per_cm": 223, "stiff_vibrations_per_cm": [1315, 1438, 1500, 3099, 3190, 3775], "bonded_neighbours_Å": {"C113": "H115 1.09, H116 1.09, H114 1.22, In112 2.25", "H114": "C113 1.22", "O121": "H122 0.97, Si81 1.84"}, "bader_charges_e": {"C113": -0.44, "H114": 0.35, "O121": -1.29}, "moments_muB": {"cell": 1.0, "C113": 0.5, "O121": 0.15}, "gap_eV": {"r²SCAN+rVV10": 1.82, "HSE06-D3(BJ)": 2.62}, "dipole_e_Å": 0.61, "other_bonds_since_the_reactants": "Si81–O121 formed"}, {"state": "the path's end", "is": "a minimum", "energy_eV": -1.04, "lengths_Å": {"O121–H114": 0.97, "C113–H114": 2.1}, "stiff_vibrations_per_cm": [1351, 1614, 3092, 3198, 3594, 3778], "bonded_neighbours_Å": {"C113": "H116 1.09, H115 1.09, In112 2.12", "H114": "O121 0.97", "O121": "H122 0.97, H114 0.97"}, "bader_charges_e": {"C113": -0.48, "H114": 0.61, "O121": -1.24}, "moments_muB": {"cell": 1.0, "C113": 0.72}, "gap_eV": {"r²SCAN+rVV10": 3.04, "HSE06-D3(BJ)": 3.77}, "dipole_e_Å": 0.13}, {"state": "the surface after the step", "is": "a minimum", "stiff_vibrations_per_cm": [1349, 3104, 3214], "bonded_neighbours_Å": {"C113": "H116 1.09, H115 1.09, In112 2.11"}, "bader_charges_e": {"C113": -0.47}, "moments_muB": {"cell": 1.0, "C113": 0.79}, "gap_eV": {"r²SCAN+rVV10": 3.17, "HSE06-D3(BJ)": 3.86}, "band_edges_from_the_vacuum_eV": {"r²SCAN+rVV10": {"highest_filled": -5.93, "lowest_empty": -2.76}, "HSE06-D3(BJ)": {"highest_filled": -6.41, "lowest_empty": -2.55}}, "dipole_e_Å": 0.13}, {"state": "the leaving gas", "is": "a molecule of H₂O", "lengths_Å": {"O121–H114": 0.96}, "stiff_vibrations_per_cm": [1635, 3779, 3883], "bonded_neighbours_Å": {"H114": "O121 0.96", "O121": "H122 0.96, H114 0.96"}, "bader_charges_e": {"H114": 0.61, "O121": -1.23}, "homo_lumo_gap_eV": {"r²SCAN+rVV10": 7.2, "HSE06-D3(BJ)": 7.96}}]}, "structures": {"about": "Positions in Å of the reacting groups and the atoms that hold them, with the vacuum along +z. The slab is periodic in its plane, so two bonded atoms may be printed a cell apart. The minima and saddles are r²SCAN+rVV10's.", "the path's start": "Si81 4.96 12.26 13.10; In112 2.60 10.39 14.97; C113 2.58 12.11 16.73; H114 3.40 12.57 16.16; H115 2.80 11.59 17.65; H116 1.56 12.46 16.58; O121 4.81 12.88 14.69; H122 5.17 13.77 14.73", "the saddle": "Si81 4.98 12.26 13.03; In112 2.65 10.73 15.17; C113 2.93 12.64 16.34; H114 3.76 12.82 15.45; H115 3.38 12.56 17.33; H116 2.07 13.30 16.32; O121 4.83 13.19 14.61; H122 4.77 14.14 14.44", "the path's end": "Si81 4.99 12.24 12.75; In112 2.62 11.22 15.42; C113 2.57 13.02 16.54; H114 3.86 14.17 15.35; H115 3.25 13.21 17.36; H116 1.78 13.76 16.43; O121 4.59 14.43 14.76; H122 4.20 15.08 14.17"}, "notes_on_the_results": {"doubts": ["The path's start lies 1.03 eV above the adsorbed complex. No path up to it was converged, so a higher saddle may lie there. Or a much easier way may start from that complex.", "In the adsorbed complex the surface's own atoms have moments of 1.0 μB in all, where they had almost none. So an electron has already passed, or a bond has opened, and any value that counts from that state isn't from the unreacted gas.", "In the adsorbed complex, from which the barrier counts, the gas is bonded to In112 and not to the reacting site. It binds there by 1.73 eV in r²SCAN+rVV10, so much of that value may be its release, and not the reaction's own barrier."]}, "run_times": ["search for the lowest product with the learned potential PET-MAD and D3(BJ), 2 runs (122 to 125 atoms): 236 to 471 s each on 16 vCPUs (AMD EPYC, Intel Xeon).", "first guesses at the step's saddles with the learned potential PET-MAD and D3(BJ) (125 atoms): 348 s on 16 vCPUs (Intel Xeon).", "relaxations with a learned potential, and not DFT (120 atoms): 27 s on one shared H100.", "checks of the proposed structures with the learned potential PET-MAD and D3(BJ) (125 atoms): 53 s on 8 vCPUs (AMD EPYC).", "search for the step's paths with the learned potential PET-MAD and D3(BJ) (122 atoms): 4,257 s on 16 vCPUs (AMD EPYC).", "single points of a molecule or a capped cluster in HSE06-D3(BJ), ωB97M-V, r²SCAN+rVV10, in a triple-zeta basis, in PySCF, 5 runs (25 to 28 atoms): 207 to 718 s each on 16 vCPUs (AMD EPYC, Intel Xeon).", "single points of a molecule or a capped cluster in HSE06-D3(BJ), ωB97M-V, r²SCAN+rVV10, in a triple-zeta basis, in PySCF, 2 runs (2 to 3 atoms): 8 to 20 s each on 8 vCPUs (AMD EPYC, Intel Xeon)."]}